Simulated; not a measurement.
{"formula": "TiVIr2", "space_group": "P4/mmm", "property": "electric field gradients and quadrupole couplings", "method": {"name": "r²SCAN", "program": "dft", "known_error": "These runs use the DFT code's usual PAW data, as the ground state did."}, "notes": ["The gradients are for atoms at rest. Vzz is the tensor's principal value of largest size. A coupling is the size of eQVzz/h, for the isotope's tabulated quadrupole moment Q (Stone, IAEA, INDC(NDS)-0833, 2021).", "Spin–orbit coupling is left out, which can move the gradients at and beside Ir. In our tests it moved some heavy elements' by next to nothing, and Bi's in Bi₂Se₃ by over half.", "The gradients are those of the magnetic state, whose order, uneven filling of the orbitals or slight distortion can give a site a gradient or an asymmetry that the structure's symmetry forbids. Where it makes a site's atoms differ, the largest is given. An NQR line leaves out the hyperfine field of that order, which would split it.", "The remaining notes are on the crystal's structure and ground state.", "r²SCAN can give a metal moments that are too large, or that the real one lacks, and can choose the wrong order."], "caution": "Some of these results are doubtful; see the notes after them.", "values": {"sites": {"Ti": {"Vzz_1e21_V_per_m2": -0.66, "asymmetry": 0.16, "isotope": "49Ti", "quadrupole_coupling_size_MHz": 3.92, "highest_NQR_line_MHz": 0.837}, "V": {"Vzz_1e21_V_per_m2": 2.05, "asymmetry": 0.4, "isotope": "51V", "quadrupole_coupling_size_MHz": 2.58, "highest_NQR_line_MHz": 0.544}, "Ir": {"Vzz_1e21_V_per_m2": 16.8, "asymmetry": 0.17, "Vzz_axis": "along c", "isotope": "191Ir", "quadrupole_coupling_size_MHz": 331, "highest_NQR_line_MHz": 166}}}, "structure": {"cell": {"a": 4.022, "c": 3.556}, "sites": [["Ti", "1a", 0, 0, 0], ["V", "1c", 0.5, 0.5, 0], ["Ir", "2e", 0, 0.5, 0.5]], "relaxed_in": "r²SCAN", "starting_structure": "a calculated one from the Alexandria database"}, "ground_state": {"method": "r²SCAN", "program": "dft", "energy_above_hull_meV_per_atom": 51, "magnetic_order": "antiferromagnetic"}, "notes_on_the_results": {"notes": ["By Löwdin's projections in the DFT code, Ir's d orbitals hold 8.00 electrons, and dxy + dx²−y² − (dxz + dyz)/2 − dz² is −0.04, with z along the axis of Vzz. These counts move charge from anions to cations, so they compare only between sites with like neighbours, and to about 0.03 electron. A positive imbalance makes Vzz more positive, but uneven p orbitals, which aren't counted, often outweigh it.", "The gradient at Ir is less sure than the known error says.", "At Ti and V, a coarser mesh of k-points may change the gradient by up to a quarter, or by 0.04 × 10²¹ V/m² where it is small."]}, "run_times": {"this_property": ["r²SCAN single point with electric field gradients (8 atoms, 3,380 k-points, spin-polarised): 1.9 min on 16 vCPUs (Intel Xeon).", "r²SCAN single point with electric field gradients on a coarser k-mesh as a check (8 atoms, 1,600 k-points, spin-polarised): 30 s on 16 vCPUs (Intel Xeon).", "r²SCAN single point (8 atoms, 792 k-points, spin-polarised): 23 s on 16 vCPUs (Intel Xeon).", "Together these used 45 vCPU-minutes."]}}